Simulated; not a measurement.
{"molecule": "RhOF", "what": "The cross section and rate for the ionisation of fluorooxorhodium by electrons, with its polarisability, in the gas", "formula": "FORh", "about": "Each species is calculated as one molecule in vacuum, in its lowest form found. Molecules are chosen to fill series, and some have never been made.", "series": ["The ions of MOF, in the gas", "The ions of Rh(O)X, in the gas", "The ions of RhOFₙ, in the gas"], "method": {"structure": "The lowest form found of the neutral, a triplet, from starts that the learned potential OrbMol-v2 proposed. It was relaxed in ωB97X-D3(BJ), in PySCF.", "cross_section": "The binary-encounter-Bethe (BEB) model of Kim and Rudd (Phys. Rev. A 50, 3954), a formula with no fitted constant, on the binding and kinetic energies of Hartree–Fock orbitals from PySCF 2.15.1. Those are in def2-TZVP. The level with the largest share (99%) of the orbital that ωB97X-D3(BJ)'s ion lacks is moved to ωB97M-V's vertical ionisation energy, as is any that lies above that, and the others keep Hartree–Fock's energies, which are often too deep. The rates depend strongly on those levels, so they're rougher than the peak. It's the total over all the ions that a collision gives, but leaves out excitation followed by autoionisation. Orbitals of like energies are listed together. Atoms beyond Ne have that basis uncontracted, and SBKJC core potentials, after Huo and Kim (Chem. Phys. Lett. 319, 576). Ionisation from those cores is left out.", "on_G₀W₀'s_levels": "The same sum, on ωB97X-D3(BJ)'s orbitals in that basis, with their binding energies from PySCF's G₀W₀ (density-fitted, by analytic continuation), and with no level moved. Each estimates a band of the photoelectron spectrum, without spin–orbit coupling, though beyond about 20 eV a real band often breaks up into satellites. Levels that DFT puts deeper than 40 eV only keep DFT's energies, and are marked so. A level's make-up is Löwdin's, in the free atoms' orbitals. Each spin has levels of its own, which only roughly stand for the ion's multiplets.", "dipole_and_polarisability": "ωB97M-V without its VV10 term, in PySCF, with all electrons in x2c-TZVPPall and diffuse functions. The polarisability is the electronic part alone, from the dipole in small static fields."}, "checks_against_measurements": ["On 1 measured peak cross section of a transition metal's compound, BEB on Hartree–Fock's levels is off by 0.30 Å² (2.0%), but that is too few to judge. BEB on G₀W₀'s levels is off by 9.7%.", "The rates, and the cross sections away from the peak, aren't checked.", "On 23 measured first photoelectron bands of transition metals' compounds (mostly closed shells), G₀W₀ is off by a mean of 0.25 eV (2.6%) and at most 0.7 eV, which passes the limit of 5% that was set beforehand. Their deeper levels aren't checked.", "On 16 measured polarisabilities (of hydrides, halides, three metallocenes and OsO4), ωB97M-V is off by a mean of 0.31 Å³ (3.6%), which passes the limit of 6% that was set beforehand, as do its trends. It had no case like this one, so this counts as unchecked."], "doubts": ["Some of these results are doubtful; see the notes after them."], "vertical_ionisation_energy_eV": {"ωB97M-V": 10.68, "PBE0-D3(BJ)": 10.58, "r²SCAN-D4": 10.23, "B2GP-PLYP-D3(BJ)": 11.26, "CCSD(T)": 10.43}, "Hartree–Fock_orbitals_[binding_eV,kinetic_eV,electrons]": [[12.2, 59.6, 2], [13.0, 75.7, 2], [13.1, 92.0, 2, "moved to the ionisation energy"], [13.9, 77.6, 2], [14.3, 77.2, 1], [15.2, 76.5, 3], [16.0, 77.8, 2], [17.3, 73.1, 1], [18.3, 71.4, 1], [19.4, 66.9, 2], [32.3, 79.7, 1], [37.5, 88.0, 1], [39.9, 104.6, 2], [65.5, 64.9, 3], [67.7, 65.5, 2], [69.1, 64.7, 1], [103.1, 43.2, 1], [105.3, 43.2, 1], [561.4, 794.6, 2], [712.7, 1013.4, 2]], "BEB_cross_section_Å²": {"12 eV": 0.0714, "15 eV": 0.533, "20 eV": 1.83, "30 eV": 4.0, "50 eV": 6.07, "70 eV": 6.83, "100 eV": 7.11, "200 eV": 6.32, "500 eV": 4.09, "1000 eV": 2.58}, "its_peak": {"eV": 100, "Å²": 7.11}, "BEB_rate_coefficient_for_Maxwellian_electrons_m³_per_s": {"kT = 2 eV": {"value": 7.9e-17, "with_the_methods'_highest_and_lowest_ionisation_energies": [6.8e-17, 9.1e-17]}, "kT = 3 eV": {"value": 8.2e-16, "with_the_methods'_highest_and_lowest_ionisation_energies": [7.5e-16, 8.8e-16]}, "kT = 5 eV": {"value": 6.5e-15, "with_the_methods'_highest_and_lowest_ionisation_energies": [6.2e-15, 6.7e-15]}, "kT = 10 eV": {"value": 3.9e-14, "with_the_methods'_highest_and_lowest_ionisation_energies": [3.8e-14, 4e-14]}}, "on_G₀W₀'s_levels": {"G₀W₀_levels_[binding_eV,kinetic_eV,electrons,make-up]": [[10.4, 89.9, 2, "47% Rh 4d, 35% O 2p"], [11.1, 74.7, 2, "100% Rh 4d"], [11.8, 75.9, 2, "100% Rh 4d"], [12.4, 71.9, 2, "56% F 2p, 34% O 2p"], [12.8, 80.6, 1, "54% F 2p, 37% O 2p"], [13.2, 81.9, 1, "62% F 2p, 33% O 2p"], [13.6, 77.8, 2, "74% F 2p, 23% O 2p"], [13.9, 66.1, 2, "38% Rh 4d, 38% F 2p"], [15.5, 75.1, 1, "37% F 2p, 29% O 2p"], [15.6, 65.6, 2, "51% Rh 4d, 41% O 2p"], [16.1, 74.7, 1, "36% O 2p, 29% F 2p"], [28.3, 83.0, 1, "85% O 2s"], [30.2, 86.1, 1, "87% O 2s"], [34.3, 105.7, 2, "92% F 2s"], [58.3, 65.6, 4, "100% Rh 4p", "DFT's"], [59.1, 64.7, 1, "97% Rh 4p", "DFT's"], [60.8, 64.9, 1, "97% Rh 4p", "DFT's"], [92.2, 43.8, 2, "99% Rh 4s", "DFT's"], [524.4, 793.9, 2, "100% O 1s", "DFT's"], [671.8, 1012.9, 2, "100% F 1s", "DFT's"]], "BEB_cross_section_Å²": {"12 eV": 0.155, "15 eV": 0.966, "20 eV": 2.72, "30 eV": 5.17, "50 eV": 7.45, "70 eV": 8.24, "100 eV": 8.47, "200 eV": 7.39, "500 eV": 4.71, "1000 eV": 2.96}, "its_peak": {"eV": 95, "Å²": 8.47}, "BEB_rate_coefficient_for_Maxwellian_electrons_m³_per_s": {"kT = 2 eV": 1.4e-16, "kT = 3 eV": 1.3e-15, "kT = 5 eV": 9.4e-15, "kT = 10 eV": 5.2e-14}, "agreement": "Its first level, at 10.43 eV, is 2% below ωB97M-V's vertical ionisation energy without its spin–orbit shift. Its peak is 19% above that on Hartree–Fock's levels, and its rate at kT = 3 eV is 60% above theirs."}, "in_ωB97M-V": {"dipole_moment_D": 1.21, "mean_polarisability_Å³": 5.01}, "atoms_in_ωB97X-D3(BJ)_Å": "Rh 0.000 0.000 0.000; O -0.958 -1.326 -0.380; F 1.092 1.510 0.432", "notes_on_the_results": {"doubts": ["In the reference determinant of CCSD(T), RhOF⁺ at the neutral's structure is a mixture of spins (⟨S²⟩ is 1.25, against 0.75 for a pure doublet), which makes CCSD(T) and B2GP-PLYP-D3(BJ) less sure."]}, "run_times": ["ωB97X-D3(BJ) relaxations of a neutral species, with its vibrations, and its single points in four functionals and with spin–orbit coupling, and its ions at that structure, its Hartree–Fock orbitals and its dipole in small fields, in PySCF (3 atoms): 598 s on 4 vCPUs (AMD EPYC).", "ωB97X-D3(BJ) single points of a neutral and its cation, with the neutral's Hartree–Fock orbitals and G0W0 levels, in PySCF (3 atoms): 15 s on 4 vCPUs (AMD EPYC)."]}